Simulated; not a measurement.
{"formula": "ScNi5", "space_group": "Cmmm", "property": "relaxed structure and formation energy", "method": {"name": "r²SCAN", "program": "dft", "known_error": "On magnetic metals in our tests, it missed measured formation enthalpies by 0.08 eV per atom and volumes by 2% on average. Its competing phases and elements may have used any of our builds. Put on one zero, their energies agreed within 0.13 meV per atom in nine of ten, but about one magnetic run in fifty ended in another state."}, "notes": ["A learned potential took the relaxation's first steps, and DFT finished it. No distortion of lower symmetry was looked for, except any that an order of spins or orbitals brings, so the crystal may be unstable against one.", "The hull is built from a list of measured and predicted phases of these elements, in the same method. Most of those were relaxed by a learned potential and then loosely by DFT, which in a few left the potential's cell as it was.", "In our tests the cohesive energies of 22 transition metals missed by 0.4 eV per atom on average, and a compound carries its elements' errors in proportion.", "The states at the Fermi level are averaged over about 0.1 eV.", "A label such as Ni1 counts that element's sites, in the structure's order.", "The formation energy is relative to hcp Sc (ferromagnetic in r²SCAN, unlike the real metal; the moments lower that metal by about 40 meV per Sc atom) and ferromagnetic fcc Ni.", "r²SCAN can give a metal moments that are too large, or that the real one lacks, and can choose the wrong order."], "values": {"formation_energy_eV_per_atom": -0.203, "energy_above_hull_meV_per_atom": 71, "cohesive_energy_eV_per_atom": 4.75, "band_gap_eV": 0.0, "states_at_fermi_level_per_eV_per_atom": 0.71, "unenhanced_sommerfeld_coefficient_mJ_per_K2_per_mol_of_atoms": 1.68, "density_g_per_cm3": 7.93, "volume_Å3_per_atom": 11.81, "magnetic_order": "ferromagnetic", "kind_of_order_is_decided_in_this_method": true, "net_moment_μB_per_formula_unit": 2.04, "dimensions_of_bonding": 3, "is_polar": false, "nearest_neighbours_Å": {"Ni–Ni": 2.42, "Sc–Ni": 2.56}, "neighbours": {"Sc": "12 Ni (4 at 2.56, 4 at 2.59 and 4 at 2.63 Å) [cuboctahedron]", "Ni1": "4 Sc at 2.56 Å and 8 Ni (4 at 2.60 and 4 at 2.63 Å) [cuboctahedron]", "Ni2": "10 Ni at 2.45 to 2.60 Å and 2 Sc at 2.59 Å [cuboctahedron]", "Ni3": "10 Ni at 2.42 to 2.63 Å and 2 Sc at 2.63 Å [cuboctahedron]"}, "shortest_distances_of_other_pairs_Å": {"Sc–Sc": 3.61}, "lowest_mixture_of_other_formulas": [{"formula": "ScNi4", "space_group": "C2/m", "share_of_atoms": 0.833, "formation_energy_eV_per_atom": -0.329, "structure_is_by_analogy": true}, {"formula": "Ni", "share_of_atoms": 0.167}], "energy_above_that_mixture_meV_per_atom": 71}, "measured": ["Measured on ScNi5 (P6/mmm): volume 12.34 Å³/atom (diffraction)."], "structure": {"cell": {"a": 3.612, "b": 10.843, "c": 3.617}, "sites": [["Sc", "2a", 0, 0, 0], ["Ni", "2c", 0.5, 0, 0.5], ["Ni", "4i", 0, 0.3281, 0], ["Ni", "4j", 0, 0.176, 0.5]], "relaxed_in": "r²SCAN", "before_relaxation": {"source": "a calculated one from the Alexandria database", "space_group": "Cmmm", "cell": {"a": 3.658, "b": 10.935, "c": 3.643}, "sites": [["Sc", "2a", 0, 0, 0], ["Ni", "2c", 0.5, 0, 0.5], ["Ni", "4i", 0, 0.3277, 0], ["Ni", "4j", 0, 0.1753, 0.5]]}}, "notes_on_the_results": {"notes": ["Another structure of this formula, a measured one (COD 1523295) in space group P6/mmm, lies 58 meV per atom below the crystal. That structure has a formation energy of −0.261 eV per atom and 12.5 Å³ per atom, and is listed with 6 atoms in its primitive cell. On its own mesh of k-points, that structure's gap is zero in r²SCAN."]}, "run_times": {"relaxation_and_ground_state": ["The learned potential PET-OMat, first guess at the structure, which DFT may not use (6 atoms): 5 s on 4 vCPUs (AMD EPYC).", "r²SCAN single point, 20 runs: from 9 s (6 atoms, 480 k-points, light settings) to 79 s (12 atoms, 300 k-points, spin-polarised, light settings) on 4 vCPUs (Intel Xeon), summing to 12 min.", "r²SCAN single point, 3 runs (12 atoms, spin-polarised): from 25 s (240 k-points, light settings) to 69 s (616 k-points) on 16 vCPUs (Intel Xeon), summing to 2.0 min.", "r²SCAN relaxation, 2 runs (spin-polarised, 5 steps): 11 s (6 atoms, 540 k-points) and 43 s (12 atoms, 270 k-points) on 16 vCPUs (Intel Xeon).", "r²SCAN single point, 10 runs (12 atoms, spin-polarised, light settings): from 23 s (240 k-points) to 2.5 min (270 k-points) on 16 vCPUs (Intel Xeon), summing to 10 min.", "r²SCAN single point with band energies (6 atoms, 1,200 k-points, bands at 485 k-points, spin-polarised): 16 s on 16 vCPUs (Intel Xeon).", "Together these used 4.5 vCPU-hours."]}}